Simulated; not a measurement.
{"formula": "PtCu4Au5", "space_group": "P4/mmm", "property": "electric field gradients and quadrupole couplings", "method": {"name": "r²SCAN", "program": "dft", "known_error": "These runs use's own PAW data, which differ from the ground state's."}, "notes": ["The gradients are for atoms at rest. Vzz is the tensor's principal value of largest size. A coupling is the size of eQVzz/h, for the isotope's tabulated quadrupole moment Q (Stone, IAEA, INDC(NDS)-0833, 2021). A site's number counts its element's sites in the structure's order.", "Spin–orbit coupling is left out, which can move the gradients at and beside Pt and Au. In our tests it moved some heavy elements' by next to nothing, and Bi's in Bi₂Se₃ by over half."], "caution": "Some of these results are doubtful; see the notes after them.", "structure": {"cell": {"a": 2.876, "c": 17.977}, "sites": [["Pt", "1a", 0, 0, 0], ["Cu", "2g", 0, 0, 0.2069], ["Cu", "2g", 0, 0, 0.4022], ["Au", "1d", 0.5, 0.5, 0.5], ["Au", "2h", 0.5, 0.5, 0.1111], ["Au", "2h", 0.5, 0.5, 0.3047]], "relaxed_in": "r²SCAN", "starting_structure": "a calculated one from the Alexandria database"}, "values": {"sites": {"Pt": {"Vzz_1e21_V_per_m2": null}, "Cu1": {"Vzz_1e21_V_per_m2": -0.65, "asymmetry": 0.0, "isotope": "63Cu", "quadrupole_coupling_size_MHz": 3.43, "highest_NQR_line_MHz": 1.72}, "Cu2": {"Vzz_1e21_V_per_m2": -0.76, "asymmetry": 0.0, "isotope": "63Cu", "quadrupole_coupling_size_MHz": 4.06, "highest_NQR_line_MHz": 2.03}, "Au1": {"Vzz_1e21_V_per_m2": 6.14, "asymmetry": 0.0, "Vzz_axis": "along c", "isotope": "197Au", "quadrupole_coupling_size_MHz": 81.2, "highest_NQR_line_MHz": 40.6}, "Au2": {"Vzz_1e21_V_per_m2": 0.96, "asymmetry": 0.0, "Vzz_axis": "along c", "isotope": "197Au", "quadrupole_coupling_size_MHz": 12.6, "highest_NQR_line_MHz": 6.32}, "Au3": {"Vzz_1e21_V_per_m2": 5.87, "asymmetry": 0.0, "Vzz_axis": "along c", "isotope": "197Au", "quadrupole_coupling_size_MHz": 77.6, "highest_NQR_line_MHz": 38.8}}}, "ground_state": {"method": "r²SCAN", "program": "dft", "energy_above_hull_meV_per_atom": 43, "magnetic_order": "none"}, "notes_on_the_results": {"notes": ["In 10²¹ V/m², Vzz comes out as +0.56 (asymmetry 0.00) at Pt. That isn't given as a value, since it changes much with the k-points.", "At Au2, a coarser mesh of k-points changes the gradient by 9%.", "By Löwdin's projections in the DFT code, Au1's d orbitals hold 9.76 electrons, and dxy + dx²−y² − (dxz + dyz)/2 − dz² is −0.01, with z along the axis of Vzz; Au2's d orbitals hold 9.73 electrons, and dxy + dx²−y² − (dxz + dyz)/2 − dz² is 0.00, with z along the axis of Vzz; Au3's d orbitals hold 9.76 electrons, and dxy + dx²−y² − (dxz + dyz)/2 − dz² is −0.01, with z along the axis of Vzz. These counts move charge from anions to cations, so they compare only between sites with like neighbours, and to about 0.03 electron. A positive imbalance makes Vzz more positive, but uneven p orbitals, which aren't counted, often outweigh it.", "The gradient at Au1, Au2 and Au3 is less sure than the known error says. Those of linear gold(I) were 11 to 38% too small, and those of square-planar gold(III) up to 1.9 mm/s off, most of all where the measured one is near zero.", "At Cu1 and Cu2, a coarser mesh of k-points may change the gradient by up to a quarter, or by 0.04 × 10²¹ V/m² where it is small."]}, "run_times": {"this_property": ["r²SCAN single point with electric field gradients (10 atoms, 2,646 k-points): 84 s on 4 vCPUs (Intel Xeon).", "r²SCAN single point with electric field gradients on a coarser k-mesh as a check (10 atoms, 1,296 k-points): 82 s on 4 vCPUs (Intel Xeon).", "r²SCAN single point (10 atoms, 576 k-points): 35 s on 4 vCPUs (AMD EPYC).", "Together these used 13 vCPU-minutes."]}}